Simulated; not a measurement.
{"formula": "C20H10N4O2", "space_group": "P-1", "property": "spin–orbit splittings at the band edges", "method": {"name": "r²SCAN with spin–orbit coupling", "program": "dft", "known_error": "In our tests on 11 semiconductors with no atom heavier than tellurium, r²SCAN's split-off energies were typically 5% under the measured ones (in Carrier and Wei, arXiv:cond-mat/0403409), while its gaps are usually too narrow, and its spin splittings have had only one test against measurement (Sakano et al., arXiv:1205.3005)."}, "notes": ["The bands, and so the gap, were made self-consistent with spin–orbit coupling, with no atom moved.", "The crystal has an inversion, which with time reversal keeps every level twofold, so no band's spins are split.", "Coordinates of k are in the reciprocal axes of the conventional cell."], "caution": "The crystal's structure or ground state is in some doubt; see the notes after the results.", "structure": {"cell": {"a": 3.645, "b": 6.622, "c": 14.704, "alpha": 91.37, "beta": 97.24, "gamma": 94.98}, "sites": [["C", "2i", -0.0158, 0.0622, 0.1779], ["C", "2i", 0.0064, 0.3004, 0.3065], ["C", "2i", 0.0448, 0.6553, 0.5996], ["C", "2i", 0.0752, 0.8965, 0.7327], ["C", "2i", 0.0563, 0.5181, 0.456], ["C", "2i", 0.1189, 0.2148, 0.1247], ["C", "2i", 0.1416, 0.4559, 0.2533], ["C", "2i", 0.1929, 0.4124, 0.1628], ["C", "2i", 0.2371, 0.7213, 0.4587], ["C", "2i", 0.3207, 0.5716, 0.1081], ["H", "2i", 0.0788, 0.0897, 0.8518], ["H", "2i", 0.1821, 1.0188, 0.693], ["H", "2i", 0.1683, 0.1841, 0.0549], ["H", "2i", 0.2074, 0.6088, 0.2826], ["H", "2i", 0.345, 0.9357, 0.5701], ["O", "2i", 0.3884, 0.8216, 0.4015], ["N", "2i", 0.2135, 0.7966, 0.5473], ["N", "2i", 0.4214, 0.7019, 0.0637]], "relaxed_in": "r²SCAN+rVV10", "starting_structure": "a measured one from the Crystallography Open Database"}, "values": {"r²SCAN_gap_without_the_coupling_eV": 1.33, "r²SCAN_gap_with_the_coupling_eV": 1.33, "valence_top_at": "near k = (0.49, 0.01, −0.28)", "conduction_bottom_at": "zone-boundary point k = (0.5, 0, −0.5)", "valence_spin_splitting_meV": 0, "valence_spin_splitting_coefficient_α_eV_Å": 0, "conduction_spin_splitting_meV": 0, "conduction_spin_splitting_coefficient_α_eV_Å": 0}, "ground_state": {"method": "r²SCAN+rVV10", "program": "dft", "energy_above_hull_meV_per_atom": 253, "magnetic_order": "none"}, "notes_on_the_results": {"notes": ["Without the coupling, neither edge is a threefold level that lies clear of the other bands, so no split-off energy is given.", "The remaining notes are on the crystal's structure and ground state.", "Its volume ends 5% smaller than in the measured structure from which it began. The calculation leaves out thermal and zero-point expansion.", "In our tests on crystals of molecules, so narrow a gap in r²SCAN+rVV10 was typically 25 to 40% narrower than HSE06's, which may itself be too narrow."]}, "run_times": {"this_property": ["r²SCAN single point, 2 runs (36 atoms): 6 s (32 k-points) and 10 s (120 k-points) on 16 vCPUs (AMD EPYC).", "r²SCAN single point with band energies, 3 runs (36 atoms, 32 k-points): from 6 s (bands at 15 k-points) to 16 s (bands at 112 k-points) on 16 vCPUs (AMD EPYC), summing to 29 s.", "r²SCAN+SOC single point with band energies (36 atoms, 32 k-points, with a search for the band edges over many further k-points): 18 s on 16 vCPUs (AMD EPYC).", "Together these used 17 vCPU-minutes."]}}